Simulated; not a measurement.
{"title": "Zn in place of Ga, by its depth in GaAs(110), strained by +3.0% in its plane", "sort": "surface segregation", "process": "epitaxy on GaAs from the vapour, or its doping, pretreatment or contamination", "equation": "Zn (deep) + Ga (shallow) → Zn (shallow) + Ga (deep)", "surface": "GaAs(110), strained by +3.0% in its plane: unreconstructed, and the face of cleavage rather than the usual one of growth. It is clean.", "series": [{"series": "surface segregation, as the strain changes (dopant: Zn; its sublattice: cation sites; crystal: GaAs; face: (110); cover: none)", "what_changes": "the strain", "here": "strained by +3.0% in its plane"}, {"series": "surface segregation, as the face changes (dopant: Zn; its sublattice: cation sites; crystal: GaAs; cover: none; strain: strained by +3.0% in its plane)", "what_changes": "the face", "here": "(110)"}, {"series": "surface segregation, as the dopant changes (its sublattice: cation sites; crystal: GaAs; face: (110); cover: none; strain: strained by +3.0% in its plane)", "what_changes": "the dopant", "here": "Zn"}], "method": {"slab": "The slab has 9 atomic layers, and was built, before its strain, at the bulk's r²SCAN+rVV10 lattice constants. Its lowest layer is held, as is the underside's ending of H. The top's reconstruction and cover were chosen, and weren't tested against others. The dopant was relaxed from the lattice's sites. No other form, such as an interstitial, was searched for. For this record DFT relaxed all but the 24 held atoms of the slab's 120 (Ga₅₃ZnAs₅₄H₁₂), in a periodic cell of 12.34 by 11.63 Å at 90° (1.44 nm²) that is 30 Å high.", "dft": "Plane-wave PAW DFT in our DFT code, with a cutoff of 510 eV (around which the plane waves fade out), a 2×2 mesh of k-points shifted from Γ by 0.5 and 0.5 of a step, Gaussian smearing of 0.02 eV and a dipole correction. Structures were converged on r²SCAN+rVV10's own forces, to 0.03 eV/Å unless a doubt says otherwise, by our optimiser, in which a learned potential only chooses the next point. Each energy is then a single point with a search for lower electronic states, magnetic ones included. The values in HSE06-D3(BJ), rev-vdW-DF2 and RPBE are such single points on r²SCAN+rVV10's structures, and not those methods' own minima or saddles. RPBE has no dispersion term, so can put a state that dispersion binds, as it does a large adsorbed molecule, far too high.", "search": "Each slab was relaxed by DFT from the built lattice, with no search for rebuilt forms, so a lower form may exist."}, "known_errors": ["This sort of step missed our check against measurements. Against 6 measured segregation enthalpies on Si(001) and Ge(001), r²SCAN+rVV10 was off by 0.29 eV on average (53% of their mean size), and too low in 4. On the same structures the error was 0.30 eV (53%) in HSE06-D3(BJ), 0.26 eV (47%) in rev-vdW-DF2, 0.28 eV (51%) in RPBE. Of 9 differences over 0.3 eV between those cases, r²SCAN+rVV10 had the right sign in 8, and was off by 0.39 eV (72%) on average. The references are all one laboratory's, from growth that may not have reached equilibrium, and no compound was checked.", "On our structures, mostly of non-metals, VASP's single points repeated 133 of r²SCAN+rVV10's barriers to 0.008 eV on average (1% of their mean size), and 159 reaction energies to 0.012 eV (1%). A finer k-mesh moved such values by under 0.01 eV on average (under 1%), and by 0.17 eV at most.", "Segregation energies can depend more on the k-mesh than that average, where the dopant gives a carrier. A dopant can also give its carrier to the surface's own states, and its energy then needn't have levelled off by the deep reference's layer.", "Energies are electronic ones, extrapolated to no smearing, with no zero-point, thermal or entropy terms and no spin–orbit coupling. They hold for this slab and coverage, and the slab's size wasn't varied for this case."], "values": [{"quantity": "segregation energy to the top atomic layer", "definition": "The neutral slab's energy with the Zn atom there, less that with it in the sixth atomic layer, so it's negative where the shallower site is favoured. There is one Zn atom to 144 Å² of the face, so neither state is the dilute bulk's.", "eV": {"r²SCAN+rVV10": -0.23, "HSE06-D3(BJ)": -0.41, "rev-vdW-DF2": -0.07, "RPBE": -0.13}, "agreement": "The slab's 3 methods with dispersion agree on the sign, and span 0.34 eV, or 148% of r²SCAN+rVV10's value. RPBE, without dispersion, has the same sign as r²SCAN+rVV10."}, {"quantity": "segregation energy to the second atomic layer", "definition": "As for the value before, at this site.", "eV": {"r²SCAN+rVV10": 0.0, "HSE06-D3(BJ)": -0.02, "rev-vdW-DF2": 0.02, "RPBE": 0.01}, "agreement": "The slab's 3 methods with dispersion lie on both sides of zero, and span 0.04 eV."}, {"quantity": "segregation energy to the third atomic layer", "definition": "As for the value before, at this site.", "eV": {"r²SCAN+rVV10": -0.07, "HSE06-D3(BJ)": -0.08, "rev-vdW-DF2": -0.03, "RPBE": -0.02}, "agreement": "The slab's 3 methods with dispersion agree on the sign, and span 0.05 eV."}, {"quantity": "segregation energy to the fourth atomic layer", "definition": "As for the value before, at this site.", "eV": {"r²SCAN+rVV10": -0.03, "HSE06-D3(BJ)": -0.04, "rev-vdW-DF2": -0.01, "RPBE": -0.01}, "agreement": "The slab's 3 methods with dispersion agree on the sign, and span 0.03 eV."}], "notes": ["HSE06-D3(BJ)'s values are less sure, since the program warned of the state “Zn in the second atomic layer”, the state “Zn in the third atomic layer”, the state “Zn in the fourth atomic layer” and the state “Zn in the sixth atomic layer” (gap may close)."], "states": {"about": "All of these are r²SCAN+rVV10's, unless a key names another method. An atom's number is its place in the cell, and a bonded neighbour is any atom within about 1.3 times the sum of the covalent radii, which at a saddle can be a mere contact. Atoms' moments are Hirshfeld's. A slab's gap and edges are those of the whole thin slab at its k-points, surface states and underside included, so they aren't the material's own. Those points omit Γ, so they can overstate even the slab's gap, and serve only to compare states. The dipole is the whole cell's, and is positive where its positive end is on top.", "each": [{"state": "Zn in the top atomic layer", "formula": "Ga₅₃ZnAs₅₄H₁₂", "forms_relaxed_by_dft": 1, "bonded_neighbours_Å": {"Zn5": "As2 2.38, As17 2.41, As3 2.52"}, "bader_charges_e": {"Zn5": 0.54}, "moments_muB": {"cell": 1.0, "As3": 0.59}, "gap_eV": {"r²SCAN+rVV10": 0.51, "HSE06-D3(BJ)": 0.87}, "band_edges_from_the_vacuum_eV": {"r²SCAN+rVV10": {"highest_filled": -5.39, "lowest_empty": -4.87}, "HSE06-D3(BJ)": {"highest_filled": -5.53, "lowest_empty": -4.65}}, "dipole_e_Å": -0.15, "positions_Å": "As2 4.01 1.18 23.27; As3 8.20 1.52 22.92; Zn5 5.89 2.47 22.59; As17 6.18 4.31 21.05"}, {"state": "Zn in the second atomic layer", "formula": "Ga₅₃ZnAs₅₄H₁₂", "forms_relaxed_by_dft": 1, "bonded_neighbours_Å": {"Zn14": "As2 2.47, As22 2.49, As23 2.49, As26 2.52"}, "bader_charges_e": {"Zn14": 0.56}, "moments_muB": {"cell": 0.99}, "gap_eV": {"r²SCAN+rVV10": 0.07, "HSE06-D3(BJ)": 0.17}, "band_edges_from_the_vacuum_eV": {"HSE06-D3(BJ)": {"highest_filled": -5.65, "lowest_empty": -5.48}}, "dipole_e_Å": -0.31, "positions_Å": "As2 4.11 1.37 23.22; Zn14 4.11 -0.03 21.18; As22 2.08 -1.45 21.03; As23 6.14 -1.45 21.03; As26 4.11 1.40 19.10"}, {"state": "Zn in the third atomic layer", "formula": "Ga₅₃ZnAs₅₄H₁₂", "forms_relaxed_by_dft": 1, "bonded_neighbours_Å": {"Zn29": "As41 2.46, As17 2.48, As26 2.48, As27 2.48"}, "bader_charges_e": {"Zn29": 0.57}, "moments_muB": {"cell": 0.86}, "gap_eV": {"r²SCAN+rVV10": 0.04, "HSE06-D3(BJ)": 0.12}, "band_edges_from_the_vacuum_eV": {"HSE06-D3(BJ)": {"highest_filled": -5.57, "lowest_empty": -5.45}}, "dipole_e_Å": -0.23, "positions_Å": "As17 6.17 4.38 20.99; As26 4.12 1.41 19.06; As27 8.21 1.41 19.06; Zn29 6.17 2.82 19.07; As41 6.17 4.31 17.11"}, {"state": "Zn in the fourth atomic layer", "formula": "Ga₅₃ZnAs₅₄H₁₂", "forms_relaxed_by_dft": 1, "bonded_neighbours_Å": {"Zn38": "As26 2.44, As50 2.47, As46 2.48, As47 2.48"}, "bader_charges_e": {"Zn38": 0.58}, "moments_muB": {"cell": 0.76}, "gap_eV": {"r²SCAN+rVV10": 0.03, "HSE06-D3(BJ)": 0.11}, "band_edges_from_the_vacuum_eV": {"HSE06-D3(BJ)": {"highest_filled": -5.52, "lowest_empty": -5.41}}, "dipole_e_Å": -0.16, "positions_Å": "As26 4.11 1.41 19.04; Zn38 4.11 -0.09 17.10; As46 2.07 -1.49 17.07; As47 6.16 -1.49 17.07; As50 4.11 1.40 15.13"}, {"state": "Zn in the sixth atomic layer", "formula": "Ga₅₃ZnAs₅₄H₁₂", "forms_relaxed_by_dft": 1, "bonded_neighbours_Å": {"Zn62": "As50 2.45, As74 2.46, As70 2.48, As71 2.48"}, "bader_charges_e": {"Zn62": 0.58}, "moments_muB": {"cell": 0.57}, "gap_eV": {"r²SCAN+rVV10": 0.02, "HSE06-D3(BJ)": 0.09}, "dipole_e_Å": -0.01, "positions_Å": "As50 4.11 1.41 15.08; Zn62 4.11 -0.09 13.15; As70 2.07 -1.50 13.15; As71 6.15 -1.50 13.15; As74 4.11 1.39 11.18"}]}, "run_times": ["r²SCAN+rVV10 relaxation in our DFT code, with the learned potential PET-MAD choosing the steps, 5 runs (120 atoms): 307 to 1,226 s each on 32 vCPUs (AMD EPYC, Intel Xeon).", "r²SCAN+rVV10 single point in our DFT code, with a search for lower electronic states, 5 runs (120 atoms): 193 to 621 s each on 32 vCPUs (AMD EPYC, Intel Xeon).", "rev-vdW-DF2 single point in our DFT code, with a search for lower electronic states, 5 runs (120 atoms): 161 to 329 s each on 32 vCPUs (AMD EPYC, Intel Xeon).", "RPBE single point in our DFT code, with a search for lower electronic states, 5 runs (120 atoms): 224 to 570 s each on 32 vCPUs (AMD EPYC, Intel Xeon).", "HSE06-D3(BJ) single point in our DFT code, with a search for lower electronic states, 5 runs (120 atoms): 41 to 46 s each on one H100."]}